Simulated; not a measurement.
{"material": "amorphous SiO₂/largely crystalline HfO₂ with an oxide layer of 75% Al and 25% Lu", "family": "dipole layers between amorphous silica and largely crystalline hafnia", "design": {"dopant": "Al", "codopant": "Lu", "share": 25}, "added_cations_1e14_per_cm2": {"Al": 5.44, "Lu": 1.81}, "method": "Learned potentials made this structure. NEP89 quenched the two films, and PET-MAD relaxed them, and then, with every mass set to 25 u, melted the middle of the stack at 5000 K, held it at 3200 K for 4.5 ps, cooled it to 1400 K in 9 ps and then to 100 K, and relaxed it. r²SCAN at 500 eV (PAW, Γ point, dipole correction) then relaxed it for up to 12 steps, towards 0.12 eV/Å. Atoms tagged 0 stayed where the potentials put them, and those tagged 2 moved as one body. The undoped stacks' and crystalline oxides' values were calculated beforehand in the DFT code, with the same PAW files. A threshold shift is the vacuum step of a blank, which is the same stack with a layer of HfO₂, less this stack's.", "check_against_measurements": "This method missed its check: for six elements, differences between mean shifts were 0.32 V off, where 0.25 was allowed and predicting no change gives 0.44. That supports a large change's direction, and not its size. The other quantities are unchecked. Measured with Al alone, in other stacks: +40 mV for each 10¹⁴/cm² (Suarez-Segovia et al., IEEE Electron Device Letters), and +0.12 V for 0.56 nm of its oxide (Zheng et al., IEEE Transactions on Electron Devices, 2022). No measured shift was compared for Lu.", "limits": "There is no silicon channel, gate metal or fixed charge, and the layer was put at the interface by hand. The potentials have no explicit long-range electrostatics. PET-MAD's energies favour large dipoles more than r²SCAN's do, so it probably exaggerates differences between layers. The slab's free faces can set its gap. The melt's height is fixed by an assumed volume for each oxide, which the added thickness mostly repeats.", "note": "This is one small glass. Its step scatters from glass to glass by 0.6 to 1.2 V, depending on the layer, so only the mean of many is a prediction. A state's shares are as the DFT code divides it among the atoms, and another division would give other shares.", "zero_of_the_shifts": "The blank only adds HfO₂ to HfO₂, which should shift nothing, yet its vacuum step lies 0.26 ± 0.05 V from that of the stack with no layer, for an unknown cause. So the zero of these shifts is unsure by about that much, and those from the blank were mostly more negative than the measured ones. This layer's mean shift is negative from the blank and positive from the stack with no layer, so the calculation doesn't show which way it moves a threshold.", "threshold_shift_of_all_cells_V": {"mean": -0.041, "standard_error": 0.077, "cells": 127, "mean_from_the_stack_with_no_layer": 0.223}, "r2SCAN": {"vacuum_step_hafnia_less_silica_eV": -1.853, "slab_gap_eV": 4.213, "highest_filled_state_shares": {"O": 0.94, "Si": 0.0, "Hf": 0.04, "Al": 0.0, "Lu": 0.02}, "lowest_empty_state_shares": {"O": 0.39, "Si": 0.0, "Hf": 0.6, "Al": 0.0, "Lu": 0.01}, "threshold_shift_V": 0.431, "largest_force_left_eV_per_angstrom": 0.119, "dopants": {"Al": {"effective_coordination_number": 4.32, "oxygen_bond_angstrom": 1.81, "share_of_its_oxygens_on_Si": 0.48, "share_of_its_oxygens_on_Hf": 0.57}, "Lu": {"effective_coordination_number": 5.66, "oxygen_bond_angstrom": 2.228, "share_of_its_oxygens_on_Si": 0.17, "share_of_its_oxygens_on_Hf": 0.92}}, "Si_O_Si_bridges": 42, "oxygens_on_one_Si": 12, "O_O_bonds": 0}, "structure_from_the_learned_potentials": {"cell_angstrom": [10.5, 10.5, 29.0], "elements": "O O Si O O O O O O Si Si O Si Si Si O O O Si O O O Si O O O Si Si O O Si O O O Si O Si O O Si O O O O O Si O Si O Si Si O O Si Si Si O O O O O Si O O O O Si Si O O O O Hf Hf O Hf O O Hf O Hf O O Hf Hf O Hf O Hf O O O O O O Hf O O O O O Hf O Hf O O Hf Hf O O Hf O O O O O O O O O Hf O O O O Hf O O Hf Hf Hf O O Hf O Hf Hf O O O O O Hf O O Al O O O O Al O O O Lu O O O Lu Al Al Al Al O", "tags": "10000100011111010100010000011110100100011101110110011100100100010010101011121212111122212122221111112211112121212221212212112212111122222222112211111111111111111111", "positions_angstrom": [[5.396, 4.542, 10.452], [2.27, 1.735, 8.677], [4.449, 5.534, 6.48], [8.019, 7.15, 5.487], [8.524, 3.012, 6.711], [0.047, 5.144, 10.814], [5.318, 6.712, 5.739], [0.569, 9.319, 8.927], [6.514, 10.289, 7.977], [3.29, 10.287, 10.685], [3.178, 6.572, 12.211], [5.957, 8.341, 10.032], [9.944, 1.459, 11.817], [1.591, 8.9, 12.916], [6.81, 8.898, 8.795], [8.399, 7.865, 14.218], [5.598, 1.404, 6.114], [8.331, 9.059, 9.41], [6.651, 0.181, 6.379], [6.735, 7.722, 7.685], [9.37, 0.597, 8.131], [7.615, 2.776, 14.844], [8.494, 4.187, 7.824], [1.124, 5.967, 8.602], [9.398, 8.479, 7.178], [2.342, 7.92, 7.456], [1.857, 1.486, 7.089], [9.364, 4.089, 10.471], [3.069, 1.373, 10.98], [8.935, 10.444, 14.608], [6.606, 4.832, 11.505], [7.057, 4.287, 8.524], [0.534, 1.508, 10.603], [2.818, 5.676, 6.386], [5.484, 4.293, 8.869], [2.585, 2.697, 14.218], [4.62, 2.615, 6.612], [8.17, 0.663, 5.942], [8.886, 5.684, 7.408], [5.551, 8.668, 11.568], [2.042, 7.334, 13.194], [4.392, 7.64, 12.097], [1.88, 10.378, 6.857], [4.739, 10.061, 11.367], [9.242, 2.906, 11.567], [1.467, 5.307, 10.054], [4.791, 5.529, 8.075], [1.069, 2.256, 14.455], [6.586, 3.571, 12.542], [1.972, 9.331, 8.091], [1.638, 6.504, 7.136], [8.021, 4.944, 10.732], [8.887, 0.268, 11.904], [1.938, 2.186, 10.158], [9.27, 1.555, 6.807], [6.573, 7.714, 6.065], [2.461, 6.353, 10.775], [0.367, 1.914, 6.53], [4.869, 4.063, 5.88], [5.902, 7.319, 15.303], [4.868, 2.918, 8.214], [9.285, 6.987, 6.526], [3.149, 9.836, 9.083], [6.435, 6.15, 12.384], [9.59, 3.572, 8.852], [6.321, 9.27, 5.592], [6.643, 3.89, 14.112], [9.541, 9.507, 8.434], [2.171, 9.42, 11.517], [3.066, 2.214, 6.292], [2.09, 3.8, 10.162], [0.346, 6.641, 6.134], [4.925, 5.265, 19.313], [0.593, 1.572, 17.736], [9.965, 5.923, 15.75], [3.065, 0.775, 21.976], [8.083, 7.387, 17.149], [8.315, 9.867, 21.497], [4.599, 9.028, 19.583], [6.564, 7.462, 23.51], [1.079, 9.309, 19.48], [9.931, 5.912, 19.817], [2.801, 8.31, 19.642], [7.637, 0.929, 15.874], [10.065, 6.022, 21.987], [3.061, 4.648, 23.461], [8.318, 3.358, 23.083], [9.294, 2.018, 16.905], [4.816, 8.61, 23.081], [6.685, 5.993, 19.878], [1.316, 7.139, 21.695], [4.814, 1.893, 21.69], [4.815, 7.141, 21.692], [3.063, 9.899, 23.444], [9.708, 8.54, 19.378], [8.308, 7.066, 19.15], [3.369, 0.413, 19.843], [3.032, 7.963, 16.161], [10.346, 0.686, 19.557], [10.474, 9.065, 13.084], [10.063, 7.461, 23.51], [3.065, 6.022, 21.987], [5.39, 3.303, 19.103], [1.171, 5.091, 19.27], [7.994, 10.049, 17.294], [0.962, 1.018, 15.617], [6.564, 6.025, 21.984], [4.646, 1.444, 18.59], [10.069, 2.208, 23.504], [4.941, 7.26, 18.104], [8.315, 8.612, 23.082], [6.855, 8.587, 19.209], [8.32, 4.617, 21.504], [1.319, 1.892, 21.685], [1.31, 9.864, 21.497], [7.788, 4.356, 17.384], [6.567, 9.904, 23.453], [0.146, 8.46, 15.747], [4.82, 9.865, 21.498], [10.07, 4.651, 23.461], [1.405, 6.75, 15.867], [3.065, 2.205, 23.51], [4.768, 9.91, 17.756], [0.958, 3.364, 18.452], [4.811, 4.615, 21.504], [4.814, 3.358, 23.085], [6.824, 8.762, 12.6], [6.566, 4.651, 23.455], [6.432, 8.783, 16.951], [4.422, 6.474, 16.282], [8.976, 4.1, 15.832], [3.055, 5.604, 19.86], [8.314, 7.141, 21.693], [10.067, 0.773, 21.977], [6.565, 2.211, 23.506], [1.315, 8.608, 23.082], [6.565, 0.776, 21.978], [3.068, 7.459, 23.513], [10.064, 9.902, 23.452], [8.316, 1.892, 21.69], [1.373, 6.298, 17.729], [1.353, 10.077, 17.702], [1.318, 3.357, 23.083], [1.315, 4.613, 21.502], [7.57, 5.198, 14.539], [8.563, 9.437, 13.082], [5.181, 3.997, 14.763], [6.214, 10.086, 15.487], [4.996, 4.835, 17.307], [3.555, 5.17, 12.84], [6.948, 6.968, 13.821], [0.188, 3.467, 14.997], [6.298, 0.661, 19.818], [2.014, 9.769, 14.236], [2.934, 10.219, 16.251], [3.041, 1.588, 17.382], [0.36, 1.49, 13.2], [6.116, 1.893, 17.052], [8.226, 10.357, 19.34], [3.501, 4.166, 14.24], [6.256, 3.571, 17.492], [0.188, 10.01, 14.728], [9.158, 7.493, 15.736], [2.876, 5.392, 15.417]]}, "structure_after_r2SCAN": {"cell_angstrom": [10.5, 10.5, 29.0], "elements": "O O Si O O O O O O Si Si O Si Si Si O O O Si O O O Si O O O Si Si O O Si O O O Si O Si O O Si O O O O O Si O Si O Si Si O O Si Si Si O O O O O Si O O O O Si Si O O O O Hf Hf O Hf O O Hf O Hf O O Hf Hf O Hf O Hf O O O O O O Hf O O O O O Hf O Hf O O Hf Hf O O Hf O O O O O O O O O Hf O O O O Hf O O Hf Hf Hf O O Hf O Hf Hf O O O O O Hf O O Al O O O O Al O O O Lu O O O Lu Al Al Al Al O", "tags": "10000100011111010100010000011110100100011101110110011100100100010010101011121212111122212122221111112211112121212221212212112212111122222222112211111111111111111111", "positions_angstrom": [[5.405, 4.562, 10.45], [2.27, 1.735, 8.677], [4.449, 5.534, 6.48], [8.019, 7.15, 5.487], [8.524, 3.012, 6.711], [0.073, 5.136, 10.823], [5.318, 6.712, 5.739], [0.569, 9.319, 8.927], [6.514, 10.289, 7.977], [3.304, 10.344, 10.657], [3.126, 6.672, 12.191], [5.942, 8.352, 10.024], [9.944, 1.524, 11.784], [1.593, 9.008, 12.895], [6.81, 8.898, 8.795], [8.434, 8.002, 14.148], [5.598, 1.404, 6.114], [8.33, 9.055, 9.411], [6.651, 0.181, 6.379], [6.735, 7.722, 7.685], [9.37, 0.597, 8.131], [7.551, 2.986, 14.904], [8.494, 4.187, 7.824], [1.124, 5.967, 8.602], [9.398, 8.479, 7.178], [2.342, 7.92, 7.456], [1.857, 1.486, 7.089], [9.363, 4.121, 10.46], [3.093, 1.43, 10.964], [8.938, 10.591, 14.542], [6.617, 4.907, 11.484], [7.057, 4.287, 8.524], [0.549, 1.615, 10.591], [2.818, 5.676, 6.386], [5.484, 4.293, 8.869], [2.576, 2.811, 14.162], [4.62, 2.615, 6.612], [8.17, 0.663, 5.942], [8.886, 5.684, 7.408], [5.532, 8.715, 11.546], [2.014, 7.438, 13.188], [4.365, 7.712, 12.098], [1.88, 10.378, 6.857], [4.756, 10.122, 11.333], [9.215, 2.955, 11.568], [1.48, 5.343, 10.055], [4.791, 5.529, 8.075], [1.061, 2.363, 14.399], [6.601, 3.696, 12.577], [1.972, 9.331, 8.091], [1.638, 6.504, 7.136], [8.035, 5.002, 10.71], [8.891, 0.329, 11.835], [1.968, 2.247, 10.142], [9.27, 1.555, 6.807], [6.573, 7.714, 6.065], [2.42, 6.453, 10.751], [0.367, 1.914, 6.53], [4.869, 4.063, 5.88], [5.916, 7.484, 15.202], [4.868, 2.918, 8.214], [9.285, 6.987, 6.526], [3.149, 9.836, 9.083], [6.444, 6.248, 12.331], [9.59, 3.572, 8.852], [6.321, 9.27, 5.592], [6.632, 4.112, 14.127], [9.541, 9.507, 8.434], [2.184, 9.495, 11.494], [3.066, 2.214, 6.292], [2.154, 3.858, 10.132], [0.346, 6.641, 6.134], [4.924, 5.45, 19.221], [0.595, 1.705, 17.679], [10.024, 6.069, 15.68], [3.051, 0.93, 21.888], [8.086, 7.511, 17.047], [8.3, 10.022, 21.409], [4.622, 9.193, 19.502], [6.549, 7.617, 23.422], [1.068, 9.418, 19.398], [9.92, 6.046, 19.749], [2.823, 8.485, 19.596], [7.643, 1.075, 15.812], [10.05, 6.178, 21.899], [3.046, 4.803, 23.373], [8.304, 3.513, 22.996], [9.315, 2.124, 16.852], [4.802, 8.764, 22.993], [6.679, 6.141, 19.799], [1.302, 7.294, 21.607], [4.799, 2.048, 21.602], [4.801, 7.296, 21.604], [3.048, 10.054, 23.356], [9.69, 8.666, 19.278], [8.31, 7.169, 19.038], [3.389, 0.606, 19.764], [3.125, 8.074, 16.076], [10.346, 0.807, 19.479], [10.487, 9.189, 13.049], [10.049, 7.616, 23.422], [3.05, 6.177, 21.899], [5.402, 3.475, 19.083], [1.16, 5.236, 19.196], [7.99, 10.162, 17.196], [0.971, 1.153, 15.574], [6.55, 6.18, 21.896], [4.677, 1.622, 18.517], [10.054, 2.363, 23.416], [4.93, 7.378, 17.991], [8.3, 8.767, 22.994], [6.847, 8.711, 19.101], [8.305, 4.772, 21.416], [1.304, 2.047, 21.597], [1.296, 10.019, 21.409], [7.997, 4.523, 17.474], [6.553, 10.059, 23.365], [0.152, 8.624, 15.704], [4.806, 10.02, 21.41], [10.055, 4.806, 23.373], [1.453, 6.949, 15.862], [3.05, 2.36, 23.422], [4.787, 10.068, 17.68], [0.973, 3.527, 18.322], [4.796, 4.77, 21.417], [4.8, 3.513, 22.997], [6.804, 8.82, 12.584], [6.551, 4.806, 23.367], [6.419, 8.92, 16.854], [4.504, 6.518, 16.164], [9.018, 4.273, 15.795], [3.04, 5.732, 19.767], [8.299, 7.296, 21.605], [10.052, 0.928, 21.889], [6.55, 2.366, 23.418], [1.301, 8.763, 22.994], [6.55, 0.931, 21.89], [3.053, 7.614, 23.425], [10.05, 10.057, 23.364], [8.302, 2.047, 21.602], [1.323, 6.553, 17.736], [1.41, 10.226, 17.654], [1.303, 3.512, 22.995], [1.301, 4.768, 21.414], [7.6, 5.391, 14.527], [8.587, 9.54, 13.044], [5.15, 4.339, 14.722], [6.18, 10.272, 15.424], [5.256, 5.0, 17.251], [3.455, 5.257, 12.804], [6.959, 7.155, 13.722], [0.15, 3.577, 14.884], [6.296, 0.775, 19.747], [2.033, 9.889, 14.196], [2.994, 10.348, 16.191], [3.13, 1.75, 17.262], [0.362, 1.542, 13.171], [6.268, 2.063, 17.111], [8.23, 10.476, 19.244], [3.448, 4.303, 14.227], [6.461, 3.721, 17.609], [0.197, 10.162, 14.676], [9.187, 7.621, 15.662], [2.844, 5.49, 15.448]]}, "run_times": ["melt and quench of 2 cells with the learned potential PET-MAD, 64 runs (164 atoms): 2,126 to 6,002 s each on 4 vCPUs (AMD EPYC, Intel Xeon).", "r²SCAN relaxation, 128 runs (164 atoms): 113 to 1,000 s each on 16 vCPUs (AMD EPYC, Intel Xeon).", "HSE06 single point, 4 runs (164 atoms): 379 to 558 s each on 16 vCPUs (AMD EPYC)."]}